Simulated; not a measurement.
{"formula": "Ba5Pt2Au5", "space_group": "C2/m", "property": "plasma frequency and Fermi velocity", "method": {"name": "r²SCAN", "program": "The DFT code and BoltzTraP2 26.3.1", "known_error": "In our tests on 28 metals, its plasma frequencies missed the measured ones by 13% in the median and were mostly too high, most of all in the magnets Fe and FeSn, at 1.7 and 2.6 times the measured."}, "notes": ["BoltzTraP2 interpolated the bands from 1224 irreducible k-points. The sums over the Fermi surface are at 300 K, without spin–orbit coupling. The plasma frequency is Drude's, unscreened. All electrons are taken to have one mean free path λ, which isn't calculated. Correlations that make electrons heavier are left out."], "values": {"plasma_frequency_eV": 2.51, "rms_fermi_velocity_1e5_m_per_s": 3.82, "resistivity_times_mean_free_path_1e-16_ohm_m2": 32.9, "lowest_plasma_frequency_eV": 2.42, "highest_plasma_frequency_eV": 2.61, "resistivity_times_mean_free_path_along_best_axis_1e-16_ohm_m2": 29.8, "resistivity_times_mean_free_path_along_worst_axis_1e-16_ohm_m2": 39.7}, "structure": {"cell": {"a": 16.812, "b": 4.557, "c": 12.547, "beta": 131.11}, "sites": [["Ba", "2a", 0, 0, 0], ["Ba", "4i", 0.3007, 0, 0.4135], ["Ba", "4i", 0.3803, 0, 0.1819], ["Pt", "4i", 0.3869, 0, 0.739], ["Au", "2c", 0, 0, 0.5], ["Au", "4i", 0.061, 0, 0.3326], ["Au", "4i", 0.2931, 0, 0.8551]], "relaxed_in": "r²SCAN", "starting_structure": "a calculated one from the Alexandria database"}, "ground_state": {"method": "r²SCAN", "program": "dft", "energy_above_hull_meV_per_atom": 41, "magnetic_order": "none"}, "notes_on_the_results": {"notes": ["The plasma frequency is 2.61 eV at 19° from a, 2.50 along b and 2.42 at 19° from the normal to the ab plane, with a root mean square of 2.51. On their own k-mesh, these sums have 0.50 states per eV and atom at the Fermi level.", "The resistivity times λ is 29.8 × 10⁻¹⁶ Ω m² at 6° from [10−1], 30.7 along b and 39.7 at 16° from [101], with a harmonic mean of 32.9."]}, "run_times": {"this_property": ["r²SCAN single point with band energies, 8 runs (12 atoms, 135 k-points): from 13 s (bands at 69 k-points) to 40 s (bands at 612 k-points) on 16 vCPUs, summing to 4.0 min.", "BoltzTraP2, band interpolation and Boltzmann transport, 4 runs (12 atoms, 6 bands): from 4 s (69 irreducible k-points) to 12 s (1,224 irreducible k-points) on 4 vCPUs (AMD EPYC), summing to 26 s.", "Together these used 65 vCPU-minutes."]}}